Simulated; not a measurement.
{"material": "amorphous SiO₂/largely crystalline HfO₂ with an oxide layer of 75% Sc and 25% Mg", "family": "dipole layers between amorphous silica and largely crystalline hafnia", "design": {"dopant": "Mg", "codopant": "Sc", "share": 75}, "added_cations_1e14_per_cm2": {"Mg": 1.81, "Sc": 5.44}, "method": "Learned potentials made this structure. NEP89 quenched the two films, and PET-MAD relaxed them, and then, with every mass set to 25 u, melted the middle of the stack at 5000 K, held it at 3200 K for 4.5 ps, cooled it to 1400 K in 9 ps and then to 100 K, and relaxed it. r²SCAN at 500 eV (PAW, Γ point, dipole correction) then relaxed it for up to 12 steps, towards 0.12 eV/Å. Atoms tagged 0 stayed where the potentials put them, and those tagged 2 moved as one body. The undoped stacks' and crystalline oxides' values were calculated beforehand in the DFT code, with the same PAW files. A threshold shift is the vacuum step of a blank, which is the same stack with a layer of HfO₂, less this stack's.", "check_against_measurements": "This method missed its check: for six elements, differences between mean shifts were 0.32 V off, where 0.25 was allowed and predicting no change gives 0.44. That supports a large change's direction, and not its size. The other quantities are unchecked. Measured with Sc alone, in other stacks: −0.05 V for a whole film of its oxide, with fixed charge taken out (Adachi et al., ECS Transactions 11(4), 157, 2007).", "limits": "There is no silicon channel, gate metal or fixed charge, and the layer was put at the interface by hand. The potentials have no explicit long-range electrostatics. PET-MAD's energies favour large dipoles more than r²SCAN's do, so it probably exaggerates differences between layers. The slab's free faces can set its gap. The melt's height is fixed by an assumed volume for each oxide, which the added thickness mostly repeats.", "note": "This is one small glass. Its step scatters from glass to glass by 0.6 to 1.2 V, depending on the layer, so only the mean of many is a prediction. A state's shares are as the DFT code divides it among the atoms, and another division would give other shares.", "zero_of_the_shifts": "The blank only adds HfO₂ to HfO₂, which should shift nothing, yet its vacuum step lies 0.26 ± 0.05 V from that of the stack with no layer, for an unknown cause. So the zero of these shifts is unsure by about that much, and those from the blank were mostly more negative than the measured ones. This layer's mean shift is negative from the blank and positive from the stack with no layer, so the calculation doesn't show which way it moves a threshold.", "threshold_shift_of_all_cells_V": {"mean": -0.183, "standard_error": 0.07, "cells": 128, "mean_from_the_stack_with_no_layer": 0.082}, "r2SCAN": {"vacuum_step_hafnia_less_silica_eV": -1.93, "slab_gap_eV": 3.596, "highest_filled_state_shares": {"O": 0.95, "Si": 0.02, "Hf": 0.01, "Sc": 0.02, "Mg": 0.0}, "lowest_empty_state_shares": {"O": 0.42, "Si": 0.0, "Hf": 0.58, "Sc": 0.0, "Mg": 0.0}, "threshold_shift_V": 0.255, "largest_force_left_eV_per_angstrom": 1.787, "dopants": {"Mg": {"effective_coordination_number": 4.54, "oxygen_bond_angstrom": 2.058, "share_of_its_oxygens_on_Si": 0.1, "share_of_its_oxygens_on_Hf": 0.9}, "Sc": {"effective_coordination_number": 4.72, "oxygen_bond_angstrom": 2.047, "share_of_its_oxygens_on_Si": 0.62, "share_of_its_oxygens_on_Hf": 0.52}}, "Si_O_Si_bridges": 39, "oxygens_on_one_Si": 18, "O_O_bonds": 0}, "structure_from_the_learned_potentials": {"cell_angstrom": [10.5, 10.5, 29.0], "elements": "O O O Si O O O Si Si Si O O O O Si O O O O O O O O O O Si Si O O O Si Si O Si O O Si O O O Si Si Si O Si O O Si O O O O O O O O Si O Si O O Si Si O Si O Si Si O Si O O O Hf O O Hf O O Hf O O O Hf O O Hf Hf Hf O O Hf Hf O O O Hf Hf O O O O O O O Hf O Hf Hf Hf O O O O O O O Hf O O Hf O O Hf O Hf O O O Hf Hf O Hf O O O O O O O O Hf Hf O O O Sc Sc Mg O Sc Sc Sc O Sc O O O O O Mg O O", "tags": "1001110110101101100000101001101011100010000010100111001000101100001101112212211111121222211122112122221221111212122211112211211111112121122221211111111111111111111", "positions_angstrom": [[5.592, 8.696, 11.959], [8.244, 7.063, 5.432], [1.873, 1.411, 7.251], [2.126, 3.158, 11.245], [4.974, 6.709, 13.988], [2.002, 6.145, 10.48], [1.326, 9.439, 7.52], [8.321, 6.282, 11.431], [10.098, 2.739, 9.852], [7.905, 9.722, 8.727], [9.553, 4.431, 14.652], [9.821, 8.393, 6.71], [9.857, 5.666, 11.502], [0.087, 0.914, 16.944], [4.308, 3.884, 6.64], [2.331, 1.58, 11.643], [5.806, 2.996, 10.541], [9.495, 9.501, 9.057], [7.973, 9.884, 5.516], [5.726, 4.216, 5.917], [7.394, 2.097, 5.784], [3.8, 10.243, 7.745], [9.88, 7.724, 14.47], [7.485, 3.846, 7.833], [7.817, 6.047, 9.859], [7.238, 3.66, 6.22], [0.405, 1.994, 7.0], [1.122, 3.249, 10.008], [7.212, 5.671, 12.462], [1.698, 5.361, 7.987], [6.117, 5.564, 13.691], [2.68, 9.256, 8.368], [3.507, 3.838, 10.793], [3.027, 0.139, 11.233], [9.678, 1.743, 11.023], [7.784, 0.582, 7.846], [1.443, 4.853, 6.456], [3.001, 4.612, 5.946], [7.826, 2.674, 13.362], [8.394, 4.509, 5.442], [8.338, 4.94, 8.691], [3.43, 1.327, 7.64], [1.965, 6.646, 8.926], [0.536, 7.417, 8.983], [8.771, 8.521, 13.526], [4.382, 4.26, 8.244], [9.132, 3.995, 9.716], [0.031, 8.687, 8.113], [7.431, 8.528, 7.688], [2.482, 9.856, 9.894], [4.646, 0.446, 11.16], [5.386, 4.152, 13.418], [0.649, 3.451, 6.363], [0.347, 5.81, 5.653], [6.89, 9.789, 9.942], [4.195, 2.248, 6.553], [9.213, 5.822, 5.968], [9.158, 5.789, 7.595], [8.731, 3.074, 14.681], [9.852, 1.128, 6.12], [5.556, 7.736, 16.873], [0.723, 1.313, 15.468], [8.248, 0.815, 6.292], [3.086, 7.684, 8.307], [8.273, 8.459, 6.273], [10.147, 2.132, 8.396], [0.982, 5.712, 11.7], [4.506, 3.291, 9.625], [3.798, 1.894, 9.113], [6.046, 10.05, 11.29], [2.71, 9.577, 12.429], [8.495, 7.789, 12.057], [9.365, 1.04, 21.292], [5.441, 9.877, 21.993], [4.376, 5.386, 16.842], [4.167, 2.734, 23.191], [5.64, 6.197, 21.681], [0.017, 7.847, 17.824], [9.763, 7.934, 20.891], [4.328, 4.457, 19.053], [4.648, 1.519, 13.897], [2.482, 4.35, 18.327], [7.71, 9.128, 17.71], [3.061, 7.76, 22.937], [9.378, 3.497, 18.304], [1.273, 4.41, 21.498], [5.534, 2.664, 21.65], [7.994, 0.997, 22.829], [0.603, 6.406, 21.48], [1.102, 1.923, 19.616], [1.489, 5.582, 16.175], [6.714, 10.266, 18.965], [2.82, 4.413, 22.8], [3.622, 9.715, 23.386], [9.108, 3.777, 21.006], [10.153, 5.829, 19.531], [0.202, 2.608, 21.758], [2.967, 0.959, 19.375], [6.24, 8.146, 22.482], [7.089, 5.985, 23.178], [4.027, 4.317, 21.155], [6.555, 4.383, 21.274], [8.07, 6.328, 17.967], [8.955, 9.518, 22.791], [1.366, 8.355, 22.028], [5.827, 2.434, 12.566], [9.996, 10.025, 19.238], [6.372, 2.403, 17.259], [8.358, 4.804, 19.365], [8.216, 7.619, 22.352], [7.68, 1.511, 18.664], [9.363, 2.667, 23.31], [5.79, 0.484, 16.98], [1.69, 2.743, 23.363], [1.791, 6.169, 23.242], [1.345, 0.751, 21.822], [4.842, 9.753, 19.568], [8.804, 7.972, 18.992], [1.932, 2.402, 15.569], [6.425, 4.271, 18.28], [10.452, 9.847, 21.229], [4.094, 7.787, 21.279], [2.192, 9.612, 19.647], [3.878, 0.854, 15.634], [6.378, 0.054, 23.568], [6.378, 5.968, 16.922], [7.644, 6.549, 20.618], [4.74, 2.439, 19.375], [7.53, 9.129, 20.336], [3.611, 8.076, 19.337], [9.81, 1.599, 18.641], [2.566, 7.928, 14.608], [8.127, 4.311, 22.676], [2.641, 7.74, 17.6], [6.658, 0.936, 21.264], [2.082, 6.729, 19.917], [1.521, 0.004, 14.943], [6.888, 2.75, 23.159], [9.519, 6.043, 22.688], [4.044, 0.938, 21.315], [4.246, 6.025, 23.2], [1.166, 6.23, 18.166], [2.92, 1.134, 22.961], [4.959, 6.323, 19.512], [1.463, 4.224, 12.308], [9.908, 1.821, 14.551], [2.858, 4.019, 16.364], [8.911, 1.021, 12.598], [6.474, 9.278, 15.971], [7.519, 8.98, 14.376], [4.283, 8.52, 13.399], [0.262, 5.965, 14.608], [1.17, 8.873, 13.655], [4.503, 2.714, 16.5], [3.772, 7.295, 15.978], [1.185, 6.716, 12.926], [9.771, 9.773, 13.049], [7.764, 2.762, 15.947], [6.926, 5.506, 15.123], [4.56, 9.502, 15.151], [1.102, 9.543, 17.824], [2.87, 0.484, 17.495], [6.959, 0.614, 12.143]]}, "structure_after_r2SCAN": {"cell_angstrom": [10.5, 10.5, 29.0], "elements": "O O O Si O O O Si Si Si O O O O Si O O O O O O O O O O Si Si O O O Si Si O Si O O Si O O O Si Si Si O Si O O Si O O O O O O O O Si O Si O O Si Si O Si O Si Si O Si O O O Hf O O Hf O O Hf O O O Hf O O Hf Hf Hf O O Hf Hf O O O Hf Hf O O O O O O O Hf O Hf Hf Hf O O O O O O O Hf O O Hf O O Hf O Hf O O O Hf Hf O Hf O O O O O O O O Hf Hf O O O Sc Sc Mg O Sc Sc Sc O Sc O O O O O Mg O O", "tags": "1001110110101101100000101001101011100010000010100111001000101100001101112212211111121222211122112122221221111212122211112211211111112121122221211111111111111111111", "positions_angstrom": [[5.817, 8.806, 12.049], [8.244, 7.063, 5.432], [1.873, 1.411, 7.251], [2.16, 3.114, 11.214], [5.037, 6.691, 13.863], [2.044, 6.122, 10.465], [1.326, 9.439, 7.52], [8.423, 6.291, 11.403], [10.146, 2.76, 9.836], [7.905, 9.722, 8.727], [9.927, 4.593, 14.612], [9.821, 8.393, 6.71], [9.949, 5.678, 11.495], [0.428, 0.928, 16.524], [4.308, 3.884, 6.64], [2.364, 1.53, 11.592], [5.879, 3.103, 10.488], [9.495, 9.501, 9.057], [7.973, 9.884, 5.516], [5.726, 4.216, 5.917], [7.394, 2.097, 5.784], [3.8, 10.243, 7.745], [10.107, 7.862, 14.376], [7.485, 3.846, 7.833], [7.869, 6.064, 9.853], [7.238, 3.66, 6.22], [0.405, 1.994, 7.0], [1.18, 3.261, 9.955], [7.258, 5.661, 12.384], [1.698, 5.361, 7.987], [6.325, 5.663, 13.741], [2.68, 9.256, 8.368], [3.561, 3.798, 10.82], [3.093, 0.131, 11.132], [9.784, 1.75, 11.008], [7.784, 0.582, 7.846], [1.443, 4.853, 6.456], [3.001, 4.612, 5.946], [8.137, 2.869, 13.186], [8.394, 4.509, 5.442], [8.338, 4.94, 8.691], [3.43, 1.327, 7.64], [1.965, 6.646, 8.926], [0.536, 7.417, 8.983], [9.014, 8.617, 13.395], [4.382, 4.26, 8.244], [9.146, 3.997, 9.718], [0.031, 8.687, 8.113], [7.431, 8.528, 7.688], [2.418, 9.883, 9.853], [4.691, 0.356, 10.941], [5.669, 4.175, 13.782], [0.649, 3.451, 6.363], [0.347, 5.81, 5.653], [6.962, 9.773, 9.974], [4.195, 2.248, 6.553], [9.213, 5.822, 5.968], [9.158, 5.789, 7.595], [9.088, 3.233, 14.494], [9.852, 1.128, 6.12], [5.624, 7.759, 16.93], [1.043, 1.456, 15.125], [8.248, 0.815, 6.292], [3.086, 7.684, 8.307], [8.273, 8.459, 6.273], [10.147, 2.132, 8.396], [1.064, 5.673, 11.713], [4.524, 3.295, 9.607], [3.798, 1.894, 9.113], [6.127, 10.147, 11.282], [2.873, 9.495, 12.283], [8.614, 7.789, 12.031], [10.145, 0.85, 20.933], [6.221, 9.687, 21.634], [4.985, 5.202, 16.671], [4.948, 2.544, 22.831], [6.42, 6.008, 21.321], [0.604, 7.483, 17.415], [10.552, 7.748, 20.529], [4.894, 4.279, 18.729], [4.748, 1.62, 13.489], [3.062, 4.096, 17.93], [8.172, 8.645, 17.402], [3.841, 7.57, 22.578], [10.174, 3.375, 17.934], [2.053, 4.22, 21.138], [6.314, 2.474, 21.291], [8.775, 0.808, 22.469], [1.383, 6.216, 21.121], [1.791, 1.738, 19.295], [2.346, 5.637, 15.841], [7.468, 10.068, 18.621], [3.601, 4.223, 22.441], [4.402, 9.525, 23.026], [9.858, 3.546, 20.645], [10.847, 5.613, 19.266], [0.982, 2.418, 21.398], [3.6, 0.743, 19.029], [7.02, 7.956, 22.123], [7.869, 5.795, 22.818], [4.807, 4.127, 20.796], [7.335, 4.193, 20.914], [8.76, 6.037, 17.665], [9.735, 9.328, 22.432], [2.146, 8.165, 21.668], [6.088, 2.668, 12.485], [10.747, 9.811, 18.842], [6.786, 2.205, 17.035], [9.009, 4.522, 19.004], [8.996, 7.429, 21.993], [8.37, 1.4, 18.375], [10.144, 2.477, 22.951], [6.529, 0.274, 16.937], [2.47, 2.553, 23.003], [2.571, 5.979, 22.882], [2.125, 0.561, 21.463], [5.639, 9.558, 19.306], [9.476, 7.69, 18.684], [2.25, 2.524, 15.292], [7.011, 4.14, 18.002], [11.232, 9.658, 20.87], [4.874, 7.597, 20.92], [2.942, 9.422, 19.366], [3.885, 0.804, 15.117], [7.158, -0.136, 23.209], [6.839, 6.106, 16.995], [8.406, 6.355, 20.259], [5.381, 2.284, 18.93], [8.329, 8.936, 20.029], [4.495, 7.887, 18.915], [10.44, 1.446, 18.341], [2.64, 8.053, 14.668], [8.907, 4.121, 22.316], [3.104, 7.595, 17.459], [7.438, 0.746, 20.904], [2.928, 6.378, 19.595], [1.997, 0.259, 14.505], [7.668, 2.56, 22.799], [10.299, 5.853, 22.329], [4.824, 0.748, 20.955], [5.026, 5.836, 22.84], [1.861, 5.928, 17.954], [3.7, 0.944, 22.602], [5.781, 6.148, 19.119], [1.506, 4.167, 12.28], [10.242, 1.966, 14.231], [3.552, 3.928, 15.94], [9.001, 1.025, 12.553], [6.693, 9.207, 15.744], [7.844, 9.303, 14.192], [4.4, 8.503, 13.268], [0.635, 6.183, 14.717], [1.342, 8.939, 13.522], [4.929, 2.4, 16.127], [3.924, 7.0, 15.751], [1.394, 6.68, 12.921], [10.041, 9.805, 12.821], [8.138, 2.827, 15.737], [7.249, 6.065, 15.057], [4.849, 9.592, 14.874], [1.807, 9.134, 17.652], [3.312, 0.299, 17.149], [7.014, 0.792, 12.054]]}, "run_times": ["melt and quench of 2 cells with the learned potential PET-MAD, 64 runs (163 atoms): 2,967 to 6,470 s each on 4 vCPUs (AMD EPYC, Intel Xeon).", "r²SCAN relaxation, 128 runs (163 atoms): 99 to 826 s each on 16 vCPUs (AMD EPYC, Intel Xeon).", "HSE06 single point, 4 runs (163 atoms): 669 to 952 s each on 16 vCPUs (Intel Xeon)."]}